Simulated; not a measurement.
{"material": "amorphous SiO₂/largely crystalline HfO₂ with an oxide layer of 50% Ge and 50% Y", "family": "dipole layers between amorphous silica and largely crystalline hafnia", "design": {"dopant": "Y", "codopant": "Ge", "share": 50}, "added_cations_1e14_per_cm2": {"Ge": 3.63, "Y": 3.63}, "method": "Learned potentials made this structure. NEP89 quenched the two films, and PET-MAD relaxed them, and then, with every mass set to 25 u, melted the middle of the stack at 5000 K, held it at 3200 K for 4.5 ps, cooled it to 1400 K in 9 ps and then to 100 K, and relaxed it. r²SCAN at 500 eV (PAW, Γ point, dipole correction) then relaxed it for up to 12 steps, towards 0.12 eV/Å. Atoms tagged 0 stayed where the potentials put them, and those tagged 2 moved as one body. The undoped stacks' and crystalline oxides' values were calculated beforehand in the DFT code, with the same PAW files. A threshold shift is the vacuum step of a blank, which is the same stack with a layer of HfO₂, less this stack's.", "check_against_measurements": "This method missed its check: for six elements, differences between mean shifts were 0.32 V off, where 0.25 was allowed and predicting no change gives 0.44. That supports a large change's direction, and not its size. The other quantities are unchecked. No measured shift was compared for Ge. Measured with Y alone, in other stacks: −0.14 V for 0.1 nm of its oxide, and −0.22 V for 0.7 nm (Zheng et al., IEEE Transactions on Electron Devices, 2022).", "limits": "There is no silicon channel, gate metal or fixed charge, and the layer was put at the interface by hand. The potentials have no explicit long-range electrostatics. PET-MAD's energies favour large dipoles more than r²SCAN's do, so it probably exaggerates differences between layers. The slab's free faces can set its gap. The melt's height is fixed by an assumed volume for each oxide, which the added thickness mostly repeats.", "note": "This is one small glass. Its step scatters from glass to glass by 0.6 to 1.2 V, depending on the layer, so only the mean of many is a prediction. A state's shares are as the DFT code divides it among the atoms, and another division would give other shares.", "zero_of_the_shifts": "The blank only adds HfO₂ to HfO₂, which should shift nothing, yet its vacuum step lies 0.26 ± 0.05 V from that of the stack with no layer, for an unknown cause. So the zero of these shifts is unsure by about that much, and those from the blank were mostly more negative than the measured ones. This layer's mean shift is negative from the blank and positive from the stack with no layer, so the calculation doesn't show which way it moves a threshold.", "threshold_shift_of_all_cells_V": {"mean": -0.162, "standard_error": 0.073, "cells": 127, "mean_from_the_stack_with_no_layer": 0.098}, "r2SCAN": {"vacuum_step_hafnia_less_silica_eV": -2.118, "slab_gap_eV": 3.63, "highest_filled_state_shares": {"Si": 0.02, "O": 0.95, "Hf": 0.0, "Y": 0.03, "Ge": 0.0}, "lowest_empty_state_shares": {"Si": 0.0, "O": 0.47, "Hf": 0.52, "Y": 0.0, "Ge": 0.01}, "threshold_shift_V": 0.424, "largest_force_left_eV_per_angstrom": 0.082, "dopants": {"Ge": {"effective_coordination_number": 4.2, "oxygen_bond_angstrom": 1.773, "share_of_its_oxygens_on_Si": 0.5, "share_of_its_oxygens_on_Hf": 0.5}, "Y": {"effective_coordination_number": 5.23, "oxygen_bond_angstrom": 2.297, "share_of_its_oxygens_on_Si": 0.63, "share_of_its_oxygens_on_Hf": 0.42}}, "Si_O_Si_bridges": 37, "oxygens_on_one_Si": 22, "O_O_bonds": 0}, "structure_from_the_learned_potentials": {"cell_angstrom": [10.5, 10.5, 29.0], "elements": "Si O O O O O Si O O O O O Si Si O Si O O O Si O O O Si O Si Si Si O O Si Si O Si Si Si O O O Si Si O Si O O Si O O O O O Si O Si O O O O Si O Si O Si O O O O O O O O O O O O O O O Hf Hf O O O O O Hf Hf Hf Hf O O O O O O O Hf O Hf Hf O Hf O Hf Hf O O O O O Hf O O O O O O Hf O O O Hf O O Hf Hf O Hf O O Hf O Hf Hf O Hf O O O O O O Hf Hf Y O O O O O Ge O O Ge O O O Y Y O Ge O Y O O Ge", "tags": "1101111100111111100001001000011101100010000010000010101010100010111001111112221212212121112122112122222122211121121221121211111222122122111222111111111111111111111111", "positions_angstrom": [[9.841, 2.659, 11.425], [9.423, 6.433, 14.491], [5.498, 1.942, 7.636], [6.13, 9.628, 15.812], [7.417, 3.283, 13.975], [3.622, 7.216, 10.131], [2.392, 6.612, 9.281], [10.053, 1.646, 12.754], [8.62, 5.064, 6.536], [3.021, 6.167, 7.842], [1.879, 0.991, 11.394], [8.371, 3.292, 11.538], [4.018, 8.181, 11.354], [5.783, 0.59, 16.359], [5.468, 7.854, 11.983], [4.371, 7.497, 17.145], [6.978, 1.729, 16.168], [2.45, 4.68, 5.633], [6.457, 4.384, 7.865], [3.416, 8.642, 6.097], [3.221, 0.674, 7.276], [8.126, 5.917, 9.123], [1.993, 8.897, 6.893], [6.089, 3.212, 6.814], [8.708, 7.843, 12.143], [8.752, 9.887, 7.158], [2.376, 6.126, 6.327], [6.188, 8.374, 7.648], [5.011, 3.895, 5.81], [3.836, 1.58, 9.747], [1.69, 4.793, 11.677], [3.469, 0.754, 11.076], [9.232, 0.253, 5.858], [7.305, 4.017, 12.538], [8.324, 6.942, 13.378], [0.744, 7.982, 7.42], [3.233, 3.182, 7.628], [9.786, 8.64, 7.33], [1.14, 7.608, 8.961], [7.53, 5.58, 7.652], [8.826, 3.444, 6.437], [0.48, 1.343, 7.476], [0.002, 1.269, 5.916], [3.533, 9.895, 5.066], [1.75, 5.463, 10.228], [3.462, 3.5, 6.029], [7.404, 2.807, 5.966], [4.726, 8.61, 7.03], [8.807, 0.345, 8.477], [3.287, 2.171, 5.122], [3.531, 9.92, 13.988], [3.953, 1.818, 8.177], [1.971, 1.726, 13.881], [2.821, 0.724, 5.67], [0.57, 3.655, 11.583], [9.991, 2.781, 5.509], [4.355, 1.302, 12.325], [9.069, 2.975, 7.979], [4.481, 4.24, 12.99], [6.768, 6.92, 7.23], [9.789, 1.638, 8.536], [0.836, 6.633, 6.489], [1.067, 0.92, 12.8], [7.237, 9.408, 6.984], [3.729, 9.686, 10.858], [10.095, 1.832, 10.093], [7.672, 5.604, 12.611], [3.229, 7.18, 5.416], [1.272, 0.677, 5.155], [5.772, 3.948, 12.019], [5.442, 6.586, 16.349], [6.256, 8.504, 9.241], [10.357, 8.644, 16.912], [8.751, 5.653, 20.272], [8.347, 1.436, 19.978], [10.109, 5.335, 23.884], [2.052, 5.341, 23.923], [7.62, 3.593, 22.115], [3.05, 1.655, 17.474], [0.904, 0.086, 23.504], [1.296, 5.484, 15.861], [10.146, 3.585, 21.927], [2.053, 8.835, 23.924], [9.206, 3.857, 18.527], [4.853, 5.347, 23.865], [1.275, 9.996, 20.03], [3.484, 8.84, 22.389], [10.429, 0.172, 16.878], [0.213, 4.081, 17.192], [3.411, 8.182, 16.056], [4.855, 1.846, 23.867], [1.728, 0.68, 16.362], [10.146, 7.087, 21.927], [4.895, 7.092, 21.907], [0.125, 0.44, 18.857], [6.532, 9.711, 19.902], [8.737, 5.343, 22.412], [3.497, 8.884, 20.372], [8.736, 1.843, 22.411], [0.904, 7.088, 23.506], [7.622, 7.095, 22.116], [6.145, 0.095, 23.499], [4.854, 8.844, 23.863], [1.467, 7.347, 16.808], [0.905, 3.587, 23.506], [2.366, 0.087, 22.106], [4.894, 3.59, 21.911], [4.076, 1.872, 20.17], [4.321, 3.097, 14.172], [3.453, 5.222, 20.297], [6.146, 3.594, 23.498], [10.169, 3.793, 14.971], [4.993, 8.364, 18.354], [7.294, 5.345, 23.928], [6.666, 3.38, 19.307], [2.368, 3.59, 22.109], [10.109, 8.843, 23.883], [7.951, 2.347, 18.143], [4.365, 1.196, 15.693], [2.055, 1.836, 23.923], [9.164, 0.181, 15.198], [6.146, 7.095, 23.496], [5.246, 0.774, 17.897], [0.327, 6.005, 18.068], [4.233, 7.002, 19.813], [7.556, 5.302, 18.653], [1.107, 8.206, 19.335], [3.485, 1.84, 22.392], [7.296, 1.846, 23.933], [7.618, 0.096, 22.117], [4.743, 3.728, 19.647], [7.293, 8.846, 23.929], [3.484, 5.342, 22.391], [4.729, 10.41, 19.709], [2.365, 7.09, 22.104], [8.736, 8.846, 22.41], [8.277, 7.136, 18.104], [1.676, 3.046, 17.834], [7.326, 4.269, 16.915], [4.893, 0.093, 21.91], [10.113, 1.837, 23.88], [10.144, 0.083, 21.924], [9.856, 7.128, 19.506], [8.779, 2.102, 14.924], [5.068, 7.792, 14.249], [4.328, 3.429, 17.654], [4.803, 5.517, 13.944], [9.602, 2.183, 16.768], [3.168, 4.27, 12.059], [5.721, 5.764, 19.302], [8.13, 10.243, 19.557], [9.095, 8.938, 20.238], [1.268, 7.83, 14.835], [0.309, 5.377, 14.398], [8.233, 10.437, 17.787], [3.193, 6.665, 17.989], [0.813, 9.87, 13.137], [5.438, 4.322, 15.898], [7.319, 7.249, 10.56], [2.75, 0.196, 18.841], [3.698, 1.31, 13.984], [1.14, 5.694, 12.919], [8.068, 8.548, 16.32], [7.267, 7.624, 14.414], [3.026, 7.809, 12.656], [2.098, 8.866, 13.762]]}, "structure_after_r2SCAN": {"cell_angstrom": [10.5, 10.5, 29.0], "elements": "Si O O O O O Si O O O O O Si Si O Si O O O Si O O O Si O Si Si Si O O Si Si O Si Si Si O O O Si Si O Si O O Si O O O O O Si O Si O O O O Si O Si O Si O O O O O O O O O O O O O O O Hf Hf O O O O O Hf Hf Hf Hf O O O O O O O Hf O Hf Hf O Hf O Hf Hf O O O O O Hf O O O O O O Hf O O O Hf O O Hf Hf O Hf O O Hf O Hf Hf O Hf O O O O O O Hf Hf Y O O O O O Ge O O Ge O O O Y Y O Ge O Y O O Ge", "tags": "1101111100111111100001001000011101100010000010000010101010100010111001111112221212212121112122112122222122211121121221121211111222122122111222111111111111111111111111", "positions_angstrom": [[10.031, 2.63, 11.432], [9.677, 6.465, 14.478], [5.498, 1.942, 7.636], [6.458, 9.568, 15.783], [7.607, 3.248, 14.029], [3.661, 7.272, 10.087], [2.424, 6.639, 9.275], [10.245, 1.623, 12.772], [8.62, 5.064, 6.536], [3.021, 6.167, 7.842], [2.037, 0.97, 11.416], [8.578, 3.285, 11.595], [4.175, 8.177, 11.309], [6.101, 0.523, 16.322], [5.629, 7.791, 11.908], [4.747, 7.374, 17.094], [7.311, 1.645, 16.169], [2.45, 4.68, 5.633], [6.457, 4.384, 7.865], [3.416, 8.642, 6.097], [3.221, 0.674, 7.276], [8.162, 5.913, 9.106], [1.993, 8.897, 6.893], [6.089, 3.212, 6.814], [8.935, 7.794, 12.07], [8.752, 9.887, 7.158], [2.376, 6.126, 6.327], [6.188, 8.374, 7.648], [5.011, 3.895, 5.81], [3.91, 1.601, 9.749], [1.869, 4.77, 11.656], [3.624, 0.761, 11.081], [9.232, 0.253, 5.858], [7.503, 3.992, 12.588], [8.576, 6.928, 13.335], [0.744, 7.982, 7.42], [3.233, 3.182, 7.628], [9.786, 8.64, 7.33], [1.15, 7.609, 8.964], [7.53, 5.58, 7.652], [8.826, 3.444, 6.437], [0.48, 1.343, 7.476], [0.002, 1.269, 5.916], [3.533, 9.895, 5.066], [1.86, 5.454, 10.218], [3.462, 3.5, 6.029], [7.404, 2.807, 5.966], [4.726, 8.61, 7.03], [8.807, 0.345, 8.477], [3.287, 2.171, 5.122], [3.769, 9.925, 13.997], [3.953, 1.818, 8.177], [2.164, 1.694, 13.917], [2.821, 0.724, 5.67], [0.794, 3.582, 11.574], [9.991, 2.781, 5.509], [4.523, 1.327, 12.309], [9.069, 2.975, 7.979], [4.666, 4.227, 12.988], [6.768, 6.92, 7.23], [9.789, 1.638, 8.536], [0.836, 6.633, 6.489], [1.259, 0.895, 12.83], [7.237, 9.408, 6.984], [3.934, 9.706, 10.871], [10.181, 1.81, 10.081], [7.886, 5.566, 12.678], [3.229, 7.18, 5.416], [1.272, 0.677, 5.155], [5.977, 3.916, 12.051], [5.836, 6.467, 16.328], [6.282, 8.507, 9.241], [10.685, 8.56, 16.952], [9.159, 5.573, 20.227], [8.758, 1.36, 19.969], [10.539, 5.231, 23.851], [2.482, 5.236, 23.89], [8.05, 3.488, 22.082], [3.414, 1.558, 17.461], [1.334, -0.019, 23.471], [1.578, 5.448, 15.797], [10.576, 3.48, 21.894], [2.483, 8.73, 23.89], [9.595, 3.771, 18.5], [5.284, 5.242, 23.832], [1.625, 9.92, 20.016], [3.914, 8.735, 22.356], [10.768, 0.087, 16.846], [0.564, 4.004, 17.137], [3.79, 8.039, 15.985], [5.285, 1.742, 23.834], [2.102, 0.524, 16.382], [10.576, 6.982, 21.894], [5.325, 6.987, 21.874], [0.474, 0.336, 18.834], [6.926, 9.657, 19.838], [9.167, 5.238, 22.378], [3.909, 8.779, 20.345], [9.166, 1.738, 22.378], [1.334, 6.983, 23.473], [8.052, 6.99, 22.083], [6.575, -0.01, 23.466], [5.284, 8.74, 23.83], [1.826, 7.28, 16.794], [1.336, 3.482, 23.473], [2.796, -0.018, 22.072], [5.324, 3.486, 21.878], [4.471, 1.786, 20.14], [4.481, 3.09, 14.172], [3.839, 5.121, 20.266], [6.576, 3.489, 23.465], [10.397, 3.784, 14.943], [5.349, 8.257, 18.304], [7.724, 5.24, 23.895], [7.06, 3.283, 19.294], [2.798, 3.486, 22.076], [10.539, 8.739, 23.85], [8.338, 2.268, 18.127], [4.705, 1.169, 15.649], [2.486, 1.732, 23.89], [9.491, 0.128, 15.168], [6.576, 6.99, 23.463], [5.555, 0.674, 17.855], [0.708, 5.918, 18.033], [4.605, 6.899, 19.772], [7.938, 5.216, 18.631], [1.51, 8.132, 19.3], [3.916, 1.735, 22.358], [7.727, 1.742, 23.9], [8.048, -0.008, 22.084], [5.139, 3.638, 19.611], [7.724, 8.741, 23.896], [3.914, 5.237, 22.358], [5.106, 10.311, 19.68], [2.796, 6.985, 22.071], [9.166, 8.741, 22.377], [8.65, 7.034, 18.053], [2.039, 2.965, 17.724], [7.697, 4.158, 16.907], [5.323, -0.012, 21.877], [10.544, 1.732, 23.847], [10.574, -0.021, 21.891], [10.245, 7.047, 19.436], [9.06, 2.038, 14.906], [5.337, 7.724, 14.188], [4.719, 3.332, 17.634], [5.031, 5.492, 13.938], [9.968, 2.11, 16.713], [3.363, 4.295, 12.042], [6.111, 5.672, 19.3], [8.535, 10.17, 19.523], [9.482, 8.848, 20.201], [1.559, 7.834, 14.865], [0.533, 5.367, 14.381], [8.611, 10.372, 17.754], [3.561, 6.559, 17.942], [1.029, 9.843, 13.17], [5.822, 4.209, 15.846], [7.468, 7.303, 10.516], [3.109, 0.131, 18.86], [3.912, 1.298, 13.982], [1.298, 5.686, 12.872], [8.391, 8.46, 16.276], [7.53, 7.645, 14.349], [3.231, 7.812, 12.642], [2.351, 8.87, 13.765]]}, "run_times": ["melt and quench of 2 cells with the learned potential PET-MAD, 64 runs (166 atoms): 2,985 to 5,822 s each on 4 vCPUs (AMD EPYC, Intel Xeon).", "r²SCAN relaxation, 128 runs (166 atoms): 103 to 894 s each on 16 vCPUs (AMD EPYC, Intel Xeon).", "HSE06 single point, 4 runs (166 atoms): 470 to 863 s each on 16 vCPUs (AMD EPYC, Intel Xeon)."]}